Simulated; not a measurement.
{"formula": "LaIrPdSn2", "space_group": "P4/nmm", "property": "plasma frequency and Fermi velocity", "method": {"name": "r²SCAN", "program": "The DFT code and BoltzTraP2 26.3.1", "known_error": "In our tests on 28 metals, its plasma frequencies missed the measured ones by 13% in the median and were mostly too high, most of all in the magnets Fe and FeSn, at 1.7 and 2.6 times the measured."}, "notes": ["BoltzTraP2 interpolated the bands from 594 irreducible k-points. The sums over the Fermi surface are at 300 K, without spin–orbit coupling. The plasma frequency is Drude's, unscreened. All electrons are taken to have one mean free path λ, which isn't calculated. Correlations that make electrons heavier are left out."], "caution": "The crystal's structure or ground state is in some doubt; see the notes after the results.", "structure": {"origin_choice": 2, "cell": {"a": 4.465, "c": 11.129}, "sites": [["La", "2c", 0.25, 0.25, 0.2395], ["Ir", "2a", 0.75, 0.25, 0], ["Pd", "2c", 0.25, 0.25, 0.6372], ["Sn", "2b", 0.75, 0.25, 0.5], ["Sn", "2c", 0.25, 0.25, 0.8721]], "relaxed_in": "r²SCAN", "starting_structure": "a calculated one from the Open Quantum Materials Database"}, "values": {"plasma_frequency_eV": 4.2, "rms_fermi_velocity_1e5_m_per_s": 5.68, "resistivity_times_mean_free_path_1e-16_ohm_m2": 16.7, "lowest_plasma_frequency_eV": 3.84, "highest_plasma_frequency_eV": 4.37, "resistivity_times_mean_free_path_along_best_axis_1e-16_ohm_m2": 15.0, "resistivity_times_mean_free_path_along_worst_axis_1e-16_ohm_m2": 21.7}, "ground_state": {"method": "r²SCAN", "program": "dft", "energy_above_hull_meV_per_atom": 29, "magnetic_order": "none"}, "notes_on_the_results": {"notes": ["The plasma frequency is 4.37 eV in the ab plane and 3.84 along c, with a root mean square of 4.20. On their own k-mesh, these sums have 0.47 states per eV and atom at the Fermi level.", "The resistivity times λ is 15.0 × 10⁻¹⁶ Ω m² in the ab plane and 21.7 along c, with a harmonic mean of 16.7.", "The remaining notes are on the crystal's structure and ground state.", "The crystal lies 29 meV per atom above another structure of this formula, one from OQMD in space group P2_1/m."]}, "run_times": {"this_property": ["r²SCAN single point with band energies (10 atoms, 196 k-points, bands at 50 k-points): 36 s on 4 vCPUs (Intel Xeon).", "r²SCAN single point with band energies, 6 runs (10 atoms, 196 k-points): from 11 s (bands at 105 k-points) to 34 s (bands at 594 k-points) on 16 vCPUs (Intel Xeon), summing to 2.1 min.", "BoltzTraP2, band interpolation and Boltzmann transport, 4 runs (10 atoms, 5 bands): from 3 s (50 irreducible k-points) to 5 s (594 irreducible k-points) on 4 vCPUs (AMD EPYC), summing to 14 s.", "Together these used 37 vCPU-minutes."]}}